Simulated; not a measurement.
{"material": "amorphous Si₆₄Ca₂₃Zr₁₃ oxynitride with 44% N", "nominal_atomic_percent": {"Ca": 9.38, "N": 26.05, "O": 33.15, "Si": 26.11, "Zr": 5.3}, "how_its_cells_were_made": "The learned potential PET-MAD-S 1.6 cooled 6 melts of about 100 atoms (starting temperature 3600 to 4200 K) at 80 to 92 K/ps, with its pressure corrected to DFT's, to 45% of their starting temperature, and then to 300 K in a few ps. VASP, in r²SCAN+rVV10 without spin, then relaxed each glass's atoms and volume at 0 K. Springs kept the hot anions from pairing. So fast a quench leaves more disorder than a real glass has, and the composition may really crystallise or unmix.", "cell": "Number 4 of 6. One cell's values scatter about the glass's.", "atoms_in_the_cell": {"Ca": 10, "N": 26, "O": 33, "Si": 26, "Zr": 5}, "structure": {"method": "A learned potential's quench, last relaxed in r²SCAN+rVV10 by our DFT code.", "cubic_cell_side_angstrom": 10.833, "positions_angstrom": {"Ca": [[3.34, 4.72, 4.76], [1.64, 10.54, 4.98], [6.44, 6.22, 9.6], [6.98, 4.95, 3.76], [8.32, 5.75, 6.92], [4.67, 2.35, 2.46], [6.35, 8.47, 3.05], [9.32, 10.48, 3.37], [0.79, 5.65, 8.29], [4.83, 7.55, 7.05]], "N": [[7.18, 1.97, 6.43], [1.46, 4.51, 10.47], [10.68, 5.35, 3.56], [7.43, 4.45, 10.52], [6.14, 9.26, 5.76], [0.75, 2.63, 8.46], [2.63, 8.87, 3.15], [6.58, 2.01, 1.2], [1.23, 4.45, 6.09], [4.58, 0.85, 5.98], [1.86, 10.21, 8.29], [10.44, 8.24, 3.69], [4.48, 8.85, 9.5], [2.87, 2.27, 4.21], [7.91, 10.21, 7.92], [10.3, 6.61, 6.07], [0.97, 3.09, 2.27], [4.71, 9.48, 1.27], [4.34, 3.27, 6.35], [1.01, 1.39, 10.74], [4.18, 5.58, 10.75], [1.74, 1.57, 6.52], [3.69, 0.33, 10.16], [3.49, 2.86, 0.34], [9.18, 1.18, 1.31], [2.8, 0.71, 1.99]], "O": [[8.48, 2.43, 9.0], [10.0, 3.45, 10.76], [2.11, 8.94, 10.74], [5.08, 6.88, 1.91], [8.27, 3.95, 2.18], [4.74, 10.38, 3.7], [9.6, 10.65, 10.0], [5.78, 4.38, 1.87], [10.41, 6.79, 1.5], [9.98, 2.64, 6.32], [3.34, 4.21, 8.63], [6.61, 10.78, 10.48], [7.15, 7.6, 7.54], [7.44, 10.22, 2.16], [8.78, 8.9, 5.7], [1.93, 6.7, 4.78], [10.33, 8.7, 8.42], [5.54, 2.67, 8.65], [0.59, 9.02, 6.13], [9.4, 4.97, 8.67], [5.6, 5.28, 7.74], [3.29, 4.85, 2.49], [8.8, 1.84, 4.19], [0.01, 10.04, 1.36], [1.95, 7.55, 8.01], [5.85, 2.95, 4.25], [4.45, 6.91, 4.67], [2.15, 6.86, 1.33], [8.13, 6.83, 3.19], [10.44, 0.33, 7.61], [3.46, 9.09, 5.6], [8.2, 4.22, 5.36], [0.47, 0.91, 3.57]], "Si": [[4.83, 10.14, 5.34], [4.76, 3.88, 7.89], [1.08, 0.94, 8.0], [10.43, 0.45, 0.4], [5.69, 2.25, 5.68], [9.73, 6.73, 3.03], [7.07, 3.6, 1.08], [0.99, 8.79, 7.74], [5.07, 10.18, 10.59], [1.76, 1.8, 3.04], [0.66, 3.01, 6.72], [7.47, 9.03, 6.77], [7.47, 0.64, 1.12], [9.49, 10.14, 8.47], [2.76, 1.37, 0.34], [2.93, 9.76, 9.53], [0.63, 3.02, 10.12], [3.18, 4.22, 10.27], [8.79, 3.9, 9.71], [3.25, 1.99, 5.82], [8.52, 2.66, 5.59], [0.51, 5.67, 5.13], [3.11, 7.81, 4.46], [3.66, 10.1, 2.46], [4.54, 5.37, 1.57], [10.2, 8.13, 5.4]], "Zr": [[9.77, 2.71, 2.61], [3.76, 7.69, 0.41], [0.9, 8.39, 1.86], [7.03, 1.35, 8.44], [1.2, 5.06, 1.75]]}}, "density": {"method": "The volume that VASP's r²SCAN+rVV10 gave after the learned potential's quench.", "known_error": "It was 4% from the measured density (root mean square) in 45 oxide glasses and dense films.", "g_per_cm3": 3.24}, "thermal_conductivity": {"method": "Calculated by the harmonic theory of Allen and Feldman, in r²SCAN+rVV10 without spin, by our plane-wave PAW DFT code. That relaxed the cell's atoms again at its volume, to 0.003 eV/Å, and found its force constants by perturbation theory, at 500 eV and Γ. They were interpolated to 4×4×4 wavevectors, with the long-ranged forces of the Born charges. A mode's diffusivity sums its couplings to the others by the heat flux, and we gave that sum's delta function a Gaussian's standard deviation of 1.4 meV, which is four spacings of the lower half of the modes. The modes have Bose–Einstein statistics, and the structure is frozen at every temperature. Anharmonicity, the long free paths of sound waves, any electrons' heat and a film's interfaces are left out.", "known_error": "It usually reads low, and it failed its check on films. For about 55 bulk oxide glasses at room temperature, it gave a median 0.8 of the measured value, and 0.65 to 1.1 for eight in ten. About a quarter of those were measured as diffusivities, which we multiplied by our own heat capacities. For 19 oxide and nitride films the median was 0.8 too, but that range was 0.5 to 1.6, and it predicted the changes between one laboratory's films no better than assuming none. In–Zn and In–Ga–Zn oxides read 0.45 to 0.75, and no oxide of Hf or Zr could be checked. Other temperatures are nearly unchecked, and the cold values can be much lower still, as Si₃N₄'s was at 100 K.", "at_300_k_w_per_m_k": 0.868, "along_x_y_and_z_at_300_k_w_per_m_k": [0.939, 0.862, 0.802], "by_temperature_w_per_m_k": {"100 K": 0.407, "150 K": 0.582, "200 K": 0.708, "250 K": 0.799, "300 K": 0.868, "400 K": 0.959, "500 K": 1.01, "600 K": 1.05}}, "dielectric_response": {"method": "Perturbation theory in r²SCAN+rVV10 by our DFT code, on a shifted 2×2×2 mesh, with the ions' part from the harmonic modes at Γ. One soft mode can dominate that part in a cell.", "known_error": "These weren't themselves checked against measurements. In 356 oxide cells both constants were a median 2% above those of a method in VASP, whose static constant erred by about 25% against measured oxides. That one was 1.6 to 1.8 times too high for five of nine films with much La or Zr, and only 0.4 to 0.6 of the four highest measured constants, those of Nb₂O₅, SrTa₂O₆, LaLuO₃ and a bismuth borate.", "electronic_dielectric_constant": 3.57, "static_dielectric_constant": 10.3, "mean_born_charges_e": {"Ca": 2.44, "N": -2.4, "O": -2.06, "Si": 3.21, "Zr": 4.52}}, "run_times": ["r²SCAN+rVV10 relaxation, perturbation theory with a field and Allen–Feldman sums in our DFT code (100 atoms): 447 s on 16 vCPUs (AMD EPYC)."]}